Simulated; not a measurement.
{"formula": "Co3Te4", "space_group": "Fd-3m", "property": "magnetic ground state among collinear orders", "method": {"name": "r²SCAN", "program": "dft", "known_error": "On metals of V to Ni other than oxides and halides in our tests, it told rightly whether a magnet has a net moment or is an antiferromagnet in 82 of 96, made strong magnets' net moments 14% too large on average, and gave moments to 13 of 22 that have no magnetic order. Its competing phases and elements may have used any of our builds. Put on one zero, their energies agreed within 0.13 meV per atom in nine of ten, but about one magnetic run in fifty ended in another state."}, "notes": ["The moments are spins alone, and a site's is that within a sphere whose radius is about 0.4 of its atom's shortest bond.", "A label such as Co1 counts that element's sites, in the structure's order.", "The values with spin–orbit coupling rest on a further run, with no atom moved and the spins started along c. All the others leave it out.", "Plain r²SCAN's moments in the antiferromagnetic metals that we tested were about right where the measured ones are large, but 1 to 2 μB too high where those are about 2 μB or less. Plain r²SCAN also gives moments, small or large, to many metals that have no magnetic order.", "r²SCAN puts the magnetic metals Cr, Fe and Co too low in energy beside many of their compounds, so this crystal's energy above the hull may be too high."], "caution": "Some of these results are doubtful; see the notes after them.", "structure": {"origin_choice": 2, "cell": {"a": 10.703}, "sites": [["Co", "8a", 0.125, 0.125, 0.125], ["Co", "16d", 0.5, 0.5, 0.5], ["Te", "32e", 0.2614, 0.2614, 0.2614]], "relaxed_in": "r²SCAN", "starting_structure": "a calculated one from the Alexandria database"}, "values": {"magnetic_order": "antiferromagnetic", "kind_of_order_is_decided_in_this_method": true, "net_moment_μB_per_formula_unit": 0.0, "site_moments_μB": {"Co1": [1.83, -1.83]}, "with_spin_orbit": {"sizes_of_spin_moments_μB": {"Co": {"from": 0.0, "to": 1.83}}}, "without_it_on_the_same_k_points": {"sizes_of_spin_moments_μB": {"Co": {"from": 0.0, "to": 1.83}}}, "list_of_orders_from_another_structure_or_filling": [{"order": "the ground state's order (spins opposed in all of the Co1–Co1 pairs at 4.62 Å)", "energy_meV_per_magnetic_atom": -84}, {"order": "spins opposed in 3/4 of the Co1–Co1 pairs at 4.62 Å", "energy_meV_per_magnetic_atom": -42}, {"order": "spins opposed in half of the Co1–Co1 pairs at 4.62 Å", "energy_meV_per_magnetic_atom": -41}, {"order": "spins opposed in 1/4 of the Co1–Co1 pairs at 4.62 Å", "energy_meV_per_magnetic_atom": -20}, {"order": "parallel spins", "energy_meV_per_magnetic_atom": 0}]}, "ground_state": {"method": "r²SCAN", "program": "dft", "energy_above_hull_meV_per_atom": 58}, "notes_on_the_results": {"notes": ["By their coarse meshes of k-points, the list's energies can be several meV off.", "Another structure of this formula, one built by analogy with a form of Ni₃Te₄, in space group C2/m, lies 6 meV per atom below the crystal.", "Spins are opposed in all of the Co1–Co1 pairs at 4.63 Å. The spins form alternating (100) layers, 2.7 Å apart.", "This is the lowest state found from 19 collinear starts. The list's distances and energies, per magnetic atom, are from rougher runs with fewer k-points, on the structure to which parallel spins first relaxed. With the two compared states relaxed and with the full k-points, this state lies 14.5 meV per magnetic atom below parallel spins. The list leaves out the state without moments, which lies at +342. The atoms that count as magnetic here are 1/3 of the Co.", "Parallel spins gain 77 meV per magnetic atom on leaving the crystal's symmetry, under which the electrons share a degenerate level's orbitals equally. That comes from filling some of those orbitals rather than others, together with the distortion, and mostly from the filling if the atoms hardly move. The comparison of the orders allows for it.", "The list is from before parallel spins gained 77 meV per magnetic atom, so its differences hold much of that gain, and aren't couplings of the spins.", "Spin–orbit coupling takes the ground state's density of states at the Fermi level from 0.25 to 0.30 per eV per atom."]}}